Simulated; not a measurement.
{"formula": "Na2PaUO6", "space_group": "P2_1/c", "property": "refractive index and optical absorption", "method": {"name": "r²SCAN by independent particles, moved to HSE06's gap, without excitons, local fields, phonons or spin–orbit coupling", "program": "dft", "known_error": "We have no test on magnets, and in our tests on 54 other crystals with direct gaps over 1.2 eV, it missed the refractive index measured below the gap by 3% on average."}, "notes": ["Spin–orbit coupling, which is left out, splits a partly filled f shell, and may change the gap and this spectrum markedly.", "The onsets share the error of HSE06's gap. We have no test on such magnets, and in our tests on four magnetic dioxides of actinides HSE06 missed the measured gap by 0.3 eV on average.", "The remaining notes are on the crystal's structure and ground state.", "Few compounds of Pa have been made, so a missing competing phase is likelier than usual.", "A partly filled 5f shell has several states in r²SCAN, and a calculation can end in one that is up to 0.1 eV per atom above the lowest, with another gap and another ranking of the magnetic orders.", "The ground state's moments on uranium are the spins alone, without the orbital moments that spin–orbit coupling brings. The real moments on uranium, and their order, may be quite different, or they may vanish.", "r²SCAN puts the filled 5f levels of uranium too high and the empty ones too low, so the real gap may be much wider than r²SCAN's, as it was by 1.5 to 2 eV in our tests of three dioxides.", "With spin–orbit coupling a gap in r²SCAN is usually too narrow, so it needn't be nearer the real one than the gap without.", "r²SCAN can choose the wrong magnetic order, or give one to a crystal that really has none."], "caution": "The crystal's structure or ground state is in some doubt; see the notes after the results.", "values": {"refractive_index_at_long_wavelengths": 1.93, "electronic_permittivity": 3.73, "refractive_index_at_589_nm": 1.97, "birefringence_at_long_wavelengths": 0.004, "birefringence_at_589_nm": 0.004, "abbe_number": 39, "onset_of_direct_absorption_at_1_per_μm_eV": 4.0, "onset_above_band_gap_eV": 0.11, "onset_of_direct_absorption_at_10_per_μm_eV": 6.07, "direct_absorption_at_589_nm_per_μm": 0, "efficiency_of_an_ideal_solar_cell_0.5_μm_thick_by_direct_absorption_percent": 0.0}, "structure": {"cell": {"a": 5.782, "b": 5.942, "c": 10.122, "beta": 124.77}, "sites": [["Na", "4e", 0.2564, 0.0358, 0.7497], ["Pa", "2a", 0, 0, 0], ["U", "2d", 0.5, 0, 0.5], ["O", "4e", 0.15, 0.038, 0.2515], ["O", "4e", 0.2497, 0.6969, 0.053], ["O", "4e", 0.36, 0.1995, 0.0536]], "relaxed_in": "r²SCAN", "starting_structure": "a calculated one from the Alexandria database"}, "ground_state": {"method": "r²SCAN", "program": "dft", "energy_above_hull_meV_per_atom": 11, "magnetic_order": "ferromagnetic", "kind_of_order_is_decided_in_this_method": false}, "notes_on_the_results": {"notes": ["Every transition is moved up by 2.16 eV, which makes the least direct gap 3.89 eV, as in HSE06. That is also its band gap.", "The transition across r²SCAN's least direct gap, at Γ, is forbidden or nearly so: its Kane energy 2|p|²/m is under 0.01 eV. The first transition at that point whose mean Kane energy is 1 eV or more lies 2.47 eV higher.", "The polarisations' onsets lie close together: their spread, from where one reaches 1 per μm to where all do, is 0.03 eV.", "Up to 11 eV, the mean ε₂, smoothed by 0.1 eV, has peaks of 4.6 at 6.7 eV, 5.3 at 8.8 eV and 4.8 at 9.6 eV.", "The shift exceeds the gap that it corrects, so the strength of the absorption near the edge is uncertain. Where that absorption is strong, the index is uncertain too, even at long wavelengths. In a magnet one shift for all transitions is crude, and those within an ion's own shell, which colour many such crystals, are missing. With Pa and uranium, spin–orbit coupling could lower the edge by anything from almost nothing to about 1.2 eV, and no value from this spectrum is corrected for that. If p, d or f levels of Pa and uranium form a band edge, spin–orbit coupling mixes them, which can brighten a weak or forbidden transition, though not one that parity forbids. r²SCAN misplaces the f levels of Pa and uranium, so the transitions from or to them are unreliable.", "The remaining notes are on the crystal's structure and ground state.", "The magnetic order is undecided, since the lowest states are too close to rank with confidence."]}, "run_times": {"this_property": ["HSE06 single point with band energies, 2 runs (20 atoms, 24 k-points, bands at 5 k-points, spin-polarised): 3.9 to 4.6 min each on 16 vCPUs (Intel Xeon).", "PBEsol+U single point, 2 runs (20 atoms, 8 k-points, spin-polarised): 29 to 35 s each on 4 vCPUs (Intel Xeon).", "PBEsol+U search for the lowest filling of the orbitals (20 atoms, 8 k-points, spin-polarised, light settings): 2.7 min on 4 vCPUs (Intel Xeon).", "r²SCAN single point with independent-particle optics, 2 runs (20 atoms, 150 k-points, spin-polarised): 77 s (1 k-point for the optics, 77 empty bands) and 8.4 min (109 empty bands, k·p interpolation between the k-points) on 16 vCPUs.", "Together these used 5.1 vCPU-hours."]}}